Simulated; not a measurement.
{"material": "amorphous Si₆₀Mg₄₀ oxynitride with 51% N", "nominal_atomic_percent": {"Mg": 17.58, "N": 28.58, "O": 27.46, "Si": 26.37}, "how_its_cells_were_made": "The learned potential PET-MAD-S 1.6 cooled 6 melts of about 99 atoms (starting temperature 3700 to 4200 K) at 81 to 91 K/ps, with its pressure corrected to DFT's, to 45% of their starting temperature, and then to 300 K in a few ps. VASP, in r²SCAN+rVV10 without spin, then relaxed each glass's atoms and volume at 0 K. Springs kept the hot anions from pairing. So fast a quench leaves more disorder than a real glass has, and the composition may really crystallise or unmix.", "cell": "Number 5 of 6. One cell's values scatter about the glass's.", "atoms_in_the_cell": {"Mg": 17, "N": 28, "O": 27, "Si": 26}, "structure": {"method": "A learned potential's quench, last relaxed in r²SCAN+rVV10 by our DFT code.", "cubic_cell_side_angstrom": 10.29, "positions_angstrom": {"Mg": [[1.49, 7.51, 3.18], [3.05, 2.07, 8.14], [4.4, 4.69, 3.51], [4.58, 9.75, 6.21], [3.51, 9.55, 1.91], [8.0, 3.6, 9.74], [1.26, 9.88, 7.61], [4.82, 4.6, 9.84], [5.28, 1.64, 0.29], [2.79, 6.86, 9.52], [5.96, 8.01, 3.97], [7.24, 5.51, 5.99], [9.02, 2.92, 3.99], [3.28, 2.75, 1.41], [7.53, 8.54, 7.48], [0.94, 4.5, 9.49], [2.16, 2.47, 4.83]], "N": [[8.36, 1.22, 4.97], [0.08, 8.36, 1.47], [2.36, 5.92, 5.64], [2.71, 8.9, 0.09], [6.52, 6.66, 7.55], [3.55, 3.23, 6.33], [3.36, 0.69, 4.78], [8.95, 1.16, 7.59], [7.72, 9.68, 0.76], [0.94, 7.73, 7.52], [6.96, 1.75, 9.37], [0.34, 2.77, 2.77], [2.29, 8.35, 5.22], [3.85, 5.57, 8.01], [4.79, 7.6, 5.82], [5.42, 2.51, 4.11], [5.25, 8.44, 1.95], [6.51, 0.02, 6.96], [9.36, 1.81, 0.21], [9.63, 3.59, 8.57], [8.62, 7.39, 8.8], [5.88, 10.05, 4.31], [0.79, 0.29, 5.66], [7.66, 3.98, 2.95], [0.65, 6.44, 9.97], [3.67, 6.73, 3.3], [0.75, 5.75, 2.44], [7.61, 6.51, 4.24]], "O": [[1.41, 4.42, 7.5], [5.97, 5.91, 2.34], [10.25, 7.38, 4.84], [5.5, 4.76, 5.32], [8.56, 6.25, 1.54], [8.38, 8.63, 3.2], [3.39, 0.06, 7.98], [6.36, 2.71, 6.87], [3.98, 6.11, 0.62], [4.26, 1.03, 2.18], [0.25, 9.25, 9.34], [1.71, 3.76, 0.78], [8.07, 8.8, 5.61], [2.68, 3.74, 3.2], [5.15, 3.55, 1.67], [9.48, 0.46, 2.4], [1.17, 1.51, 8.48], [3.94, 2.72, 9.75], [6.35, 7.52, 10.07], [0.08, 2.82, 5.86], [9.14, 5.07, 6.27], [5.19, 9.93, 10.02], [6.92, 1.72, 1.68], [1.93, 9.49, 3.05], [6.84, 5.05, 9.69], [1.31, 0.66, 0.94], [4.26, 8.02, 8.45]], "Si": [[2.92, 4.79, 6.82], [7.21, 0.04, 5.32], [7.15, 1.42, 7.69], [8.99, 9.3, 1.9], [4.87, 6.85, 7.37], [7.56, 5.65, 2.76], [1.21, 7.25, 5.98], [9.93, 1.92, 8.8], [7.81, 1.08, 0.41], [4.74, 0.93, 3.81], [9.7, 1.2, 5.98], [6.35, 2.98, 2.64], [10.11, 4.06, 7.0], [7.21, 6.53, 9.09], [1.12, 9.38, 0.43], [2.0, 9.93, 4.63], [6.21, 8.86, 0.63], [10.19, 6.57, 1.24], [4.66, 6.84, 1.9], [8.69, 7.73, 4.52], [5.23, 3.22, 5.74], [10.23, 7.57, 8.86], [0.09, 1.57, 1.63], [3.46, 7.11, 4.93], [3.84, 9.37, 9.2], [1.28, 4.16, 2.34]]}}, "density": {"method": "The volume that VASP's r²SCAN+rVV10 gave after the learned potential's quench.", "known_error": "It was 4% from the measured density (root mean square) in 45 oxide glasses and dense films.", "g_per_cm3": 3.0}, "thermal_conductivity": {"method": "Calculated by the harmonic theory of Allen and Feldman, in r²SCAN+rVV10 without spin, by our plane-wave PAW DFT code. That relaxed the cell's atoms again at its volume, to 0.003 eV/Å, and found its force constants by perturbation theory, at 500 eV and Γ. They were interpolated to 4×4×4 wavevectors, with the long-ranged forces of the Born charges. A mode's diffusivity sums its couplings to the others by the heat flux, and we gave that sum's delta function a Gaussian's standard deviation of 1.5 meV, which is four spacings of the lower half of the modes. The modes have Bose–Einstein statistics, and the structure is frozen at every temperature. Anharmonicity, the long free paths of sound waves, any electrons' heat and a film's interfaces are left out.", "known_error": "It usually reads low, and it failed its check on films. For about 55 bulk oxide glasses at room temperature, it gave a median 0.8 of the measured value, and 0.65 to 1.1 for eight in ten. About a quarter of those were measured as diffusivities, which we multiplied by our own heat capacities. For 19 oxide and nitride films the median was 0.8 too, but that range was 0.5 to 1.6, and it predicted the changes between one laboratory's films no better than assuming none. In–Zn and In–Ga–Zn oxides read 0.45 to 0.75, and no oxide of Hf or Zr could be checked. Other temperatures are nearly unchecked, and the cold values can be much lower still, as Si₃N₄'s was at 100 K.", "cautions": ["Some of these results are doubtful; see the notes after them."], "at_300_k_w_per_m_k": 1.32, "along_x_y_and_z_at_300_k_w_per_m_k": [1.45, 1.32, 1.18], "by_temperature_w_per_m_k": {"100 K": 0.551, "150 K": 0.846, "200 K": 1.06, "250 K": 1.21, "300 K": 1.32, "400 K": 1.46, "500 K": 1.55, "600 K": 1.6}, "notes_on_the_results": {"cautions": ["In this cell, halving or doubling the Gaussian changes the value at 100 K by 11%."]}}, "dielectric_response": {"method": "Perturbation theory in r²SCAN+rVV10 by our DFT code, on a shifted 2×2×2 mesh, with the ions' part from the harmonic modes at Γ. One soft mode can dominate that part in a cell.", "known_error": "These weren't themselves checked against measurements. In 356 oxide cells both constants were a median 2% above those of a method in VASP, whose static constant erred by about 25% against measured oxides. That one was 1.6 to 1.8 times too high for five of nine films with much La or Zr, and only 0.4 to 0.6 of the four highest measured constants, those of Nb₂O₅, SrTa₂O₆, LaLuO₃ and a bismuth borate.", "electronic_dielectric_constant": 3.39, "static_dielectric_constant": 9.36, "mean_born_charges_e": {"Mg": 2.07, "N": -2.29, "O": -1.98, "Si": 3.17}}, "run_times": ["r²SCAN+rVV10 relaxation, perturbation theory with a field and Allen–Feldman sums in our DFT code (98 atoms): 367 s on 16 vCPUs (AMD EPYC)."]}